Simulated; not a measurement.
{"formula": "Cs2MgCrS4", "space_group": "Fddd", "property": "band gap", "method": {"name": "HSE06, without phonons or spin–orbit coupling", "program": "dft", "known_error": "In our tests on 44 magnetic insulators of 3d metals, HSE06 missed the measured gap, mostly an edge of absorption, by 0.7 eV on average, and was usually too wide."}, "notes": ["Whether the gap is direct is judged in the zone of the magnetic cell, which is twice as large as the crystal's primitive cell and folds its bands.", "HSE06 can open a false gap in a magnetic chalcogenide, pnictide or intermetallic compound of V, Cr, Fe, Co or Ni that is really a metal, or make a real gap far too wide: in one of our tests three times the measured one.", "The remaining notes are on the crystal's structure and ground state.", "r²SCAN+rVV10 can choose the wrong magnetic order, or give one to a crystal that really has none."], "values": {"band_gap_eV": 2.35, "gap_type": "indirect, but nearly direct", "least_direct_gap_eV": 2.37}, "structure": {"origin_choice": 2, "cell": {"a": 5.885, "b": 13.647, "c": 24.489}, "sites": [["Cs", "16g", 0.125, 0.125, 0.3008], ["Mg", "8a", 0.125, 0.125, 0.125], ["Cr", "8b", 0.125, 0.125, 0.625], ["S", "32h", 0.0959, 0.2824, 0.8246]], "relaxed_in": "r²SCAN+rVV10", "starting_structure": "a calculated one from the Alexandria database"}, "ground_state": {"method": "r²SCAN+rVV10", "program": "dft", "energy_above_hull_meV_per_atom": 73, "band_gap_eV": 1.26, "magnetic_order": "antiferromagnetic"}, "run_times": {"this_property": ["HSE06 single point with band energies (32 atoms, 6 k-points, bands at 8 k-points, spin-polarised): 1.9 min on 32 vCPUs (Intel Xeon)."]}}